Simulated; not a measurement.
{"formula": "SrCa(O2)2", "space_group": "C2", "property": "effective masses", "method": {"name": "r²SCAN without spin–orbit coupling or phonons, as the bare bands' conductivity masses, averaged over each edge's carriers at 300 K", "program": "The DFT code and BoltzTraP2 26.3.1", "known_error": "In our tests against HSE06 with spin–orbit coupling, r²SCAN's mean masses were 8% off for the electrons of 12 semiconductors and 13% off for the holes of nine, which were mostly too light."}, "notes": ["A carrier's mass is the harmonic mean over directions.", "The distance to the next band is the least at one k-point, among the states within 0.1 eV of the edge.", "Coordinates of k are in the reciprocal axes of the conventional cell.", "The remaining notes are on the crystal's structure and ground state.", "The gap in r²SCAN is typically 20 to 30% too narrow, by our tests."], "values": {"electron_mass_mₑ": 1.3, "electron_masses_by_direction_mₑ": {"at 25° from c": 0.57, "along b": 3.4, "at 25° from the normal to the bc plane": 5.2}, "electron_density_of_states_mass_mₑ": 2.9, "effective_density_of_conduction_states_at_300_K_per_cm3": 1.3e+20, "conduction_bottom_at": "near k = (0, 0.13, 0)", "distance_to_the_next_conduction_band_eV": 1.02, "hole_mass_mₑ": 1.9, "hole_masses_by_direction_mₑ": {"at 3° from a": 0.97, "at 3° from the normal to the ab plane": 3.0, "along b": 4.8}, "hole_density_of_states_mass_mₑ": 2.2, "effective_density_of_valence_states_at_300_K_per_cm3": 8.2e+19, "valence_top_at": "zone-boundary point k = (1, 0, 0)", "distance_to_the_next_valence_band_eV": 0.29}, "structure": {"cell": {"a": 7.007, "b": 3.729, "c": 7.23, "beta": 118.41}, "sites": [["Sr", "2a", 0, 0, 0], ["Ca", "2b", 0, 0.2979, 0.5], ["O", "4c", 0.2297, -0.0021, 0.8198], ["O", "4c", 0.2503, 0.7996, 0.6507]], "relaxed_in": "r²SCAN", "starting_structure": "a calculated one from the Open Quantum Materials Database"}, "ground_state": {"method": "r²SCAN", "program": "dft", "energy_above_hull_meV_per_atom": 18, "magnetic_order": "none"}, "run_times": {"this_property": ["r²SCAN single point with band energies, 6 runs (6 atoms, 120 k-points): from 3 s (bands at 1 k-point) to 28 s (bands at 320 k-points) on 4 vCPUs (AMD EPYC), summing to 73 s.", "BoltzTraP2, band interpolation and Boltzmann transport (6 atoms, 4 bands, 686 irreducible k-points): 9 s on 4 vCPUs (AMD EPYC).", "Together these used 5.5 vCPU-minutes."]}}